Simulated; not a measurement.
{"material": "amorphous Al₅₂B₃₅P₁₃ oxide", "nominal_atomic_percent": {"Al": 19.77, "B": 13.31, "O": 61.98, "P": 4.94}, "how_its_cells_were_made": "The learned potential PET-MAD-S 1.6 cooled 6 melts of about 100 atoms (starting temperature 3500 to 3900 K) at 97 to 110 K/ps, with its pressure corrected to DFT's, to 45% of their starting temperature, and then to 300 K in a few ps. VASP, in r²SCAN+rVV10 without spin, then relaxed each glass's atoms and volume at 0 K. Springs kept the hot anions from pairing. So fast a quench leaves more disorder than a real glass has, and the composition may really crystallise or unmix.", "caution": "Some of these results are doubtful; see the notes after them.", "cell": "Number 3 of 6. One cell's values scatter about the glass's.", "atoms_in_the_cell": {"Al": 19, "B": 14, "O": 62, "P": 5}, "structure": {"method": "A learned potential's quench, last relaxed in r²SCAN+rVV10 by our DFT code.", "cubic_cell_side_angstrom": 10.916, "positions_angstrom": {"Al": [[1.31, 3.25, 3.05], [3.16, 8.32, 1.49], [6.53, 1.08, 1.28], [10.49, 5.36, 4.66], [4.11, 3.73, 9.34], [8.89, 10.32, 3.0], [9.97, 3.23, 9.6], [3.62, 1.11, 7.71], [0.56, 5.8, 9.6], [5.53, 9.55, 0.52], [1.38, 5.53, 1.79], [6.48, 7.14, 1.08], [6.13, 3.2, 7.78], [6.89, 4.26, 10.85], [8.29, 6.11, 9.36], [5.94, 10.74, 8.99], [8.69, 2.36, 1.82], [3.26, 5.52, 3.46], [6.22, 10.39, 5.92]], "B": [[2.89, 5.08, 6.16], [1.25, 9.17, 10.46], [4.95, 8.1, 9.03], [5.52, 5.37, 6.26], [0.27, 2.38, 0.63], [8.32, 4.09, 3.83], [9.95, 8.12, 9.87], [0.73, 4.49, 7.24], [2.01, 2.24, 9.62], [3.24, 10.42, 10.17], [9.48, 7.91, 4.21], [8.87, 0.38, 5.32], [3.1, 6.55, 9.27], [8.51, 9.03, 0.69]], "O": [[0.71, 2.39, 10.24], [2.06, 1.68, 8.42], [4.92, 7.9, 1.16], [5.08, 10.1, 4.62], [6.93, 4.03, 3.48], [0.34, 4.81, 3.16], [4.05, 0.12, 9.23], [1.64, 8.4, 0.57], [3.09, 0.92, 6.02], [9.43, 9.59, 1.46], [3.03, 2.8, 10.32], [9.75, 0.16, 4.32], [6.99, 8.85, 6.47], [7.73, 10.89, 8.51], [4.16, 2.95, 4.88], [5.78, 9.01, 9.61], [5.38, 0.14, 7.3], [0.85, 2.15, 1.79], [5.28, 7.57, 7.81], [8.59, 8.71, 3.83], [10.43, 7.17, 4.58], [3.78, 9.92, 0.39], [7.06, 6.39, 2.57], [2.57, 6.77, 2.35], [4.97, 5.53, 3.63], [8.77, 5.11, 4.54], [2.11, 4.51, 7.16], [0.16, 4.36, 8.57], [0.59, 5.32, 0.31], [2.4, 5.46, 4.97], [5.73, 4.75, 1.35], [9.96, 6.8, 9.39], [7.19, 2.71, 0.9], [3.53, 0.89, 3.56], [9.32, 0.67, 6.63], [3.43, 9.4, 2.92], [5.4, 10.86, 2.22], [6.37, 4.44, 6.64], [1.81, 6.71, 8.91], [8.55, 4.37, 9.76], [6.22, 0.22, 10.75], [7.1, 6.15, 10.66], [1.92, 10.23, 9.91], [8.73, 8.44, 10.38], [5.91, 3.75, 9.5], [3.75, 5.4, 9.47], [7.68, 6.86, 7.87], [7.53, 0.24, 5.11], [7.18, 8.84, 1.1], [8.03, 0.74, 2.17], [9.08, 3.1, 3.31], [7.47, 2.18, 7.42], [1.74, 2.33, 4.46], [4.47, 2.67, 7.9], [6.15, 6.6, 5.83], [2.59, 4.27, 2.38], [0.05, 8.95, 9.82], [3.78, 7.75, 9.56], [10.83, 4.71, 6.22], [4.19, 5.37, 6.5], [9.47, 1.76, 8.82], [9.82, 2.7, 0.53]], "P": [[6.16, 5.16, 2.77], [4.35, 10.5, 3.36], [6.6, 7.49, 6.99], [8.48, 1.13, 7.86], [3.16, 1.87, 4.84]]}}, "density": {"method": "The volume that VASP's r²SCAN+rVV10 gave after the learned potential's quench.", "known_error": "It was 4% from the measured density (root mean square) in 45 oxide glasses and dense films.", "g_per_cm3": 2.31}, "thermal_conductivity": {"method": "Calculated by the harmonic theory of Allen and Feldman, in r²SCAN+rVV10 without spin, by our plane-wave PAW DFT code. That relaxed the cell's atoms again at its volume, to 0.003 eV/Å, and found its force constants by perturbation theory, at 500 eV and Γ. They were interpolated to 4×4×4 wavevectors, with the long-ranged forces of the Born charges. A mode's diffusivity sums its couplings to the others by the heat flux, and we gave that sum's delta function a Gaussian's standard deviation of 1.7 meV, which is four spacings of the lower half of the modes. The modes have Bose–Einstein statistics, and the structure is frozen at every temperature. Anharmonicity, the long free paths of sound waves, any electrons' heat and a film's interfaces are left out.", "known_error": "It usually reads low, and it failed its check on films. For about 55 bulk oxide glasses at room temperature, it gave a median 0.8 of the measured value, and 0.65 to 1.1 for eight in ten. About a quarter of those were measured as diffusivities, which we multiplied by our own heat capacities. For 19 oxide and nitride films the median was 0.8 too, but that range was 0.5 to 1.6, and it predicted the changes between one laboratory's films no better than assuming none. In–Zn and In–Ga–Zn oxides read 0.45 to 0.75, and no oxide of Hf or Zr could be checked. Other temperatures are nearly unchecked, and the cold values can be much lower still, as Si₃N₄'s was at 100 K.", "at_300_k_w_per_m_k": 0.739, "along_x_y_and_z_at_300_k_w_per_m_k": [0.774, 0.67, 0.773], "by_temperature_w_per_m_k": {"100 K": 0.349, "150 K": 0.494, "200 K": 0.602, "250 K": 0.681, "300 K": 0.739, "400 K": 0.817, "500 K": 0.865, "600 K": 0.896}}, "dielectric_response": {"method": "Perturbation theory in r²SCAN+rVV10 by our DFT code, on a shifted 2×2×2 mesh, with the ions' part from the harmonic modes at Γ. One soft mode can dominate that part in a cell.", "known_error": "These weren't themselves checked against measurements. In 356 oxide cells both constants were a median 2% above those of a method in VASP, whose static constant erred by about 25% against measured oxides. That one was 1.6 to 1.8 times too high for five of nine films with much La or Zr, and only 0.4 to 0.6 of the four highest measured constants, those of Nb₂O₅, SrTa₂O₆, LaLuO₃ and a bismuth borate.", "electronic_dielectric_constant": 2.29, "static_dielectric_constant": 4.85, "mean_born_charges_e": {"Al": 2.7, "B": 2.11, "O": -1.59, "P": 3.48}}, "notes_on_the_results": {"caution": ["In this cell, as last relaxed in r²SCAN+rVV10 by our DFT code, boron has only two neighbours within 2 Å at 1 of 14 sites. The learned potential's fast quench often leaves such atoms, which a real glass needn't have. In r²SCAN+rVV10, cells with them typically have a harmonic mode at 1,800 to 2,100 cm⁻¹, which cells without them lack."]}, "run_times": ["r²SCAN+rVV10 relaxation, perturbation theory with a field and Allen–Feldman sums in our DFT code (100 atoms): 286 s on 16 vCPUs (AMD EPYC)."]}